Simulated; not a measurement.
{"formula": "PaCo2SiC", "space_group": "Cmcm", "property": "magnetic ground state among collinear orders", "method": {"name": "r²SCAN", "program": "dft", "known_error": "On metals of V to Ni other than oxides and halides in our tests, it told rightly whether a magnet has a net moment or is an antiferromagnet in 82 of 96, made strong magnets' net moments 14% too large on average, and gave moments to 13 of 22 that have no magnetic order. Its competing phases and elements may have used any of our builds. Put on one zero, their energies agreed within 0.13 meV per atom in nine of ten, but about one magnetic run in fifty ended in another state."}, "notes": ["The moments are spins alone, and a site's is that within a sphere whose radius is about 0.4 of its atom's shortest bond.", "The values with spin–orbit coupling rest on a further run, with no atom moved and the spins started along c. All the others leave it out.", "Few compounds of Pa have been made, so a missing competing phase is likelier than usual.", "r²SCAN puts the magnetic metals Cr, Fe and Co too low in energy beside many of their compounds, so one that has been made can seem unstable, most of all where that element is among its competing phases.", "Plain r²SCAN's moments in the antiferromagnetic metals that we tested were about right where the measured ones are large, but 1 to 2 μB too high where those are about 2 μB or less. Plain r²SCAN also gives moments, small or large, to many metals that have no magnetic order.", "DFT can miss strong correlation in the 5f bands of protactinium, so the real states at the Fermi level may be quite different."], "caution": "Some of these results are doubtful; see the notes after them.", "structure": {"cell": {"a": 3.656, "b": 10.752, "c": 6.668}, "sites": [["Pa", "4c", 0, 0.4462, 0.25], ["Co", "8f", 0, 0.1676, 0.0534], ["Si", "4c", 0, 0.7237, 0.25], ["C", "4a", 0, 0, 0]], "relaxed_in": "r²SCAN", "starting_structure": "a calculated one from the Alexandria database"}, "values": {"magnetic_order": "antiferromagnetic", "kind_of_order_is_decided_in_this_method": false, "net_moment_μB_per_formula_unit": 0.0, "site_moments_μB": {"Pa": [0.05, -0.05], "Co": [0.71, -0.71], "C": [0.1, -0.1]}, "with_spin_orbit": {"sizes_of_spin_moments_μB": {"Co": 0.7}}, "without_it_on_the_same_k_points": {"sizes_of_spin_moments_μB": {"Co": 0.71}}, "list_of_orders": [{"order": "the ground state's order (spins opposed in none of the Co–Co pairs at 2.60 Å, half at 2.65 Å, none of the bridged Co–Co pairs at 3.67 Å and all of the Co–Co pairs at 7.17 Å)", "energy_meV_per_magnetic_atom": -2.0}, {"order": "spins opposed in none of the Co–Co pairs at 2.60 Å, half at 2.65 Å, none of the bridged Co–Co pairs at 3.67 Å and none of the Co–Co pairs at 7.17 Å", "energy_meV_per_magnetic_atom": -1.7}, {"order": "parallel spins", "energy_meV_per_magnetic_atom": 0}, {"order": "spins opposed in all of the Co–Co pairs at 2.60 Å, none at 2.65 Å, none of the bridged Co–Co pairs at 3.67 Å and none of the Co–Co pairs at 7.17 Å", "energy_meV_per_magnetic_atom": 10.8}]}, "ground_state": {"method": "r²SCAN", "program": "dft", "energy_above_hull_meV_per_atom": 31}, "notes_on_the_results": {"notes": ["By their coarse meshes of k-points, the list's energies can be several meV off.", "The magnetic order is undecided, since the lowest states are too close to rank with confidence. One of them has a net moment of 1.5 μB per formula unit, and the values are for another. Spins are parallel out to 2.62 Å, and opposed in half of the Co–Co pairs at 2.64 Å and in all at 3.66 Å. The spins form (110) layers 1.2 to 2.3 Å apart, two up and two down.", "This is the lowest state found from 14 collinear starts. The list's distances and energies, per Co, are from rougher runs with fewer k-points, on the structure relaxed from parallel spins. With the two compared states relaxed and with the full k-points, this state lies 2.4 meV per Co below parallel spins. The list leaves out further states, from +14.6 up.", "By our own fit to the orders' energies, the couplings compete. So a non-collinear order, which this search leaves out, may be lower."]}}